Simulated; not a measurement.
{"formula": "Fe2RhPt5", "space_group": "Pbam", "property": "a calculation that gave no result", "of": {"calculation": "magnetocrystalline anisotropy", "settings": {"functional": "r2SCAN", "self-consistent": false}}, "method": {"name": "magnetocrystalline anisotropy, for the crystal as relaxed in r²SCAN", "program": "dft"}, "notes": ["The remaining notes are on the crystal's structure and ground state.", "r²SCAN puts the magnetic metals Cr, Fe and Co too low in energy beside many of their compounds, so one that has been made can seem unstable, most of all where that element is among its competing phases.", "The magnetic orders were compared without spin–orbit coupling, which is strong on Rh, and can change which is lowest.", "r²SCAN can give a metal moments that are too large, or that the real one lacks, and can choose the wrong order."], "structure": {"cell": {"a": 5.483, "b": 10.976, "c": 3.857}, "sites": [["Fe", "4g", 0.2439, 0.1229, 0], ["Rh", "2b", 0, 0, 0.5], ["Pt", "2d", 0, 0.5, 0.5], ["Pt", "4g", 0.2499, 0.8766, 0], ["Pt", "4h", 0.0028, 0.7511, 0.5]], "relaxed_in": "r²SCAN", "starting_structure": "a calculated one from the Alexandria database"}, "ground_state": {"method": "r²SCAN", "program": "dft", "energy_above_hull_meV_per_atom": 1, "magnetic_order": "ferromagnetic"}, "notes_on_the_results": {"notes": ["The anisotropy is not settled, since spin–orbit coupling cants the spins or mixes the levels too strongly for second variation to hold. Second variation gives K = 0.70 MJ/m³, which isn't given as a value. Spin–orbit coupling is added to the collinear state by second variation. In r²SCAN the spin moments within atomic spheres are Fe 3.54, Rh 0.88, Pt1 0.43, Pt2 0.43, Pt3 0.42 μB. The net spin moment gives μ₀M = 0.98 T. The magnetic atoms are taken to be those of Fe. The finest k-mesh has 5,832 points, with 132 empty bands and a smearing of 0.1 eV."]}, "run_times": {"this_calculation": ["r²SCAN single point with force-theorem magnetic anisotropy, 3 runs (16 atoms, 216 k-points, spin-polarised): from 71 s to 23 min (5,832-point k-mesh for the non-self-consistent bands) on 16 vCPUs (AMD EPYC), summing to 29 min.", "pymatgen, Ewald sums of magnetic dipoles: 2 s on 4 vCPUs (AMD EPYC).", "Together these used 7.7 vCPU-hours."]}}